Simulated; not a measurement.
{"formula": "C9H13ClNO2P", "space_group": "P-1", "property": "relaxed structure and formation energy", "method": {"name": "r²SCAN+rVV10", "program": "dft", "known_error": "On molecular and organic crystals with hydrogen in our tests, none with a Hubbard U, it put 14 formation energies 0.1 eV per atom below their measured enthalpies, and made volumes 5% too small, on average. Its competing phases and elements may have used any of our builds. Put on one zero, their energies agreed within 0.13 meV per atom in nine of ten, but about one magnetic run in fifty ended in another state."}, "notes": ["The hull is built from a list of measured and predicted phases of these elements, in the same method. Most of those were relaxed by a learned potential and then loosely by DFT, which in a few left the potential's cell as it was.", "The formation energy leaves out zero-point energy, which matters with so much hydrogen.", "The cohesive energy is relative to free atoms, and not to free molecules.", "An organic compound can lie far above the hull and still keep, since its bonds change only over high barriers.", "The groups are judged by their atoms' distances, and leave out bonds to metals.", "A label such as C1 counts that element's sites, in the structure's order.", "The formation energy is relative to graphite, H₂ molecules, black P (measured enthalpies usually start from red P or else from white P, which lies higher), O₂ molecules, N₂ molecules and Cl₂ molecules.", "Our list of phases has no other structure of this formula, so none was compared.", "In a crystal of molecules, the gap in r²SCAN+rVV10 was typically 35 to 45% narrower than by G₀W₀ in our tests."], "structure": {"cell": {"a": 5.991, "b": 6.738, "c": 14.091, "alpha": 99.63, "beta": 97.42, "gamma": 104.73}, "sites": [["C", "2i", 0.0089, 0.2648, 0.1031], ["C", "2i", 0.1398, 0.343, 0.6385], ["C", "2i", 0.2226, 0.5272, 0.6055], ["C", "2i", 0.3015, 0.2575, 0.6833], ["C", "2i", 0.3807, 0.4679, 0.3387], ["C", "2i", 0.3746, 0.805, 0.8459], ["C", "2i", 0.4506, 0.1783, 0.4198], ["C", "2i", 0.4589, 0.6499, 0.3041], ["C", "2i", 0.4619, 0.6234, 0.6155], ["H", "2i", 0.0465, 0.7325, 0.3701], ["H", "2i", 0.0345, 0.4339, 0.1234], ["H", "2i", 0.0721, 0.7891, 0.9745], ["H", "2i", 0.0984, 0.5985, 0.5719], ["H", "2i", 0.1787, 0.2336, 0.1145], ["H", "2i", 0.1934, 0.3928, 0.328], ["H", "2i", 0.346, 0.0528, 0.3588], ["H", "2i", 0.3382, 0.7192, 0.2666], ["H", "2i", 0.3554, 0.638, 0.8224], ["H", "2i", 0.3391, 0.1996, 0.4741], ["H", "2i", 0.4043, 0.8722, 0.547], ["H", "2i", 0.4623, 0.8568, 0.9226], ["H", "2i", 0.4827, 0.8912, 0.8016], ["P", "2i", 0.1161, 0.0605, 0.8118], ["O", "2i", 0.1164, 0.9049, 0.1904], ["O", "2i", 0.2253, 0.0694, 0.7151], ["N", "2i", 0.1414, 0.8382, 0.8348], ["Cl", "2i", 0.3612, 0.2957, 0.9131]], "relaxed_in": "r²SCAN+rVV10", "before_relaxation": {"source": "a measured one from the Crystallography Open Database", "space_group": "P-1", "cell": {"a": 6.055, "b": 6.858, "c": 14.37, "alpha": 98.11, "beta": 97.8, "gamma": 105.44}, "sites": [["C", "2i", 0.001, 0.2535, 0.1004], ["C", "2i", 0.1565, 0.3471, 0.641], ["C", "2i", 0.2397, 0.5278, 0.6064], ["C", "2i", 0.3166, 0.2658, 0.6873], ["C", "2i", 0.3673, 0.4633, 0.3358], ["C", "2i", 0.3787, 0.8124, 0.8476], ["C", "2i", 0.4349, 0.1805, 0.4209], ["C", "2i", 0.4466, 0.6433, 0.3001], ["C", "2i", 0.478, 0.6244, 0.6171], ["H", "2i", 0.006, 0.7184, 0.3671], ["H", "2i", 0.0261, 0.4024, 0.1163], ["H", "2i", 0.0733, 0.7967, 0.9669], ["H", "2i", 0.1319, 0.5863, 0.5749], ["H", "2i", 0.1511, 0.2239, 0.111], ["H", "2i", 0.2045, 0.3993, 0.3279], ["H", "2i", 0.3166, 0.0787, 0.3715], ["H", "2i", 0.3399, 0.7018, 0.2678], ["H", "2i", 0.3581, 0.6656, 0.8261], ["H", "2i", 0.3664, 0.2104, 0.4772], ["H", "2i", 0.4348, 0.8745, 0.5614], ["H", "2i", 0.4573, 0.8537, 0.9146], ["H", "2i", 0.4733, 0.8927, 0.8082], ["P", "2i", 0.1272, 0.0683, 0.814], ["O", "2i", 0.1024, 0.9004, 0.1903], ["O", "2i", 0.2383, 0.0793, 0.7207], ["N", "2i", 0.1504, 0.8503, 0.8386], ["Cl", "2i", 0.3656, 0.2974, 0.912]]}}, "values": {"formation_energy_eV_per_atom": -0.33, "energy_above_hull_meV_per_atom": 168, "cohesive_energy_eV_per_atom": 4.59, "band_gap_eV": 4.4, "gap_is_direct": false, "least_direct_gap_eV": 4.41, "density_g_per_cm3": 1.45, "volume_Å3_per_atom": 9.88, "magnetic_order": "none", "covalent_groups_of_non_metals_per_formula_unit": {"C9H13ClNO2P": 1}, "dimensions_of_bonding": 0, "is_polar": false, "nearest_neighbours_Å": {"C–H": 1.08, "C–C": 1.38, "C–O": 1.4, "C–N": 1.46, "P–O": 1.47, "P–Cl": 2.06}, "neighbours": {"C1 and C6": "3 H at 1.09 to 1.10 Å and 1 N at 1.46 Å", "C2, C3, C5 and C8": "1 H at 1.08 to 1.09 Å and 2 C at 1.38 to 1.40 Å (C–C–C 118 to 122°)", "C4": "2 C at 1.38 and 1.39 Å and 1 O at 1.40 Å", "C7": "3 H at 1.09 Å and 1 C at 1.50 Å", "C9": "3 C (1 at 1.39, 1 at 1.40 and 1 at 1.50 Å)", "H1, H2, H3, H4, H5, H6, H7, H8, H9, H10, H11, H12 and H13": "1 C at 1.08 to 1.10 Å", "P": "2 O at 1.47 and 1.59 Å, 1 N at 1.62 Å and 1 Cl at 2.06 Å", "O1": "1 P at 1.47 Å", "O2": "1 C at 1.40 Å and 1 P at 1.59 Å (C–O–P 122°)", "N": "2 C at 1.46 Å (114° apart) and 1 P at 1.62 Å", "Cl": "1 P at 2.06 Å"}, "lowest_mixture_of_other_formulas": [{"formula": "C", "share_of_atoms": 0.241}, {"formula": "C4H12PCl", "space_group": "P6_3mc", "share_of_atoms": 0.222, "formation_energy_eV_per_atom": -0.318, "structure_is_by_analogy": true}, {"formula": "CH4", "space_group": "I-43m", "share_of_atoms": 0.154, "formation_energy_eV_per_atom": -0.258, "structure_is_from": "the Materials Project"}, {"formula": "NH4Cl", "space_group": "P-43m", "share_of_atoms": 0.148, "formation_energy_eV_per_atom": -0.706, "structure_is_from": "the Materials Project"}, {"formula": "CH5PO3", "space_group": "P2_1/c", "share_of_atoms": 0.123, "formation_energy_eV_per_atom": -1.091, "structure_is_from": "the Materials Project"}, {"formula": "(NH4)4P4O12", "space_group": "Cmce", "share_of_atoms": 0.111, "formation_energy_eV_per_atom": -1.334, "structure_is_from": "the Materials Project"}], "energy_above_that_mixture_meV_per_atom": 168}, "measured": ["Measured at 100 K: a = 6.055 Å, b = 6.858 Å, c = 14.370 Å, α = 98.11°, β = 97.80° and γ = 105.44° (Ghadimi et al., Zeitschrift für Kristallographie - New Crystal Structures 222, 339, 2007; COD 8102171). The relaxed volume is 4.7% smaller. In the measured cell, the relaxed fractional coordinates put every atom but H within 0.11 Å of its measured place, and every H within 0.34 Å. A measured place of H is often rough, above all where it was found with X-rays, which hardly see H and put it too near the atom that it is bonded to."], "notes_on_the_results": {"notes": ["DFT reaches this structure both by itself and after a learned potential has taken the relaxation's first steps. No distortion of lower symmetry was looked for, except any that an order of spins or orbitals brings, so the crystal may be unstable against one.", "The strongest bonds, judged by their lengths, form separate C₉H₁₃PO₂NCl groups, and the shortest contact between those is H–H at 2.22 Å. Between atoms other than H it is Cl–Cl at 3.27 Å.", "No moments survive from a start with parallel spins.", "The band gap is indirect, from Γ to a point near k = (0.19, −0.06, 0.39). At their nearest, the two edges' k-points lie 0.29 Å⁻¹ apart. The least direct gap lies at a point near k = (0.17, 0, 0.33). Here k is in the reciprocal axes of the conventional cell."]}, "run_times": {"relaxation_and_ground_state": ["The learned potential PET-MAD, first guess at the structure, which DFT may not use (54 atoms): 23 s on 4 vCPUs (Intel Xeon).", "r²SCAN+rVV10 single point, 2 runs (54 atoms, spin-polarised): 8 s (18 k-points) and 9 s (24 k-points) on 16 vCPUs (AMD EPYC).", "r²SCAN+rVV10 relaxation, 5 runs (54 atoms): from 7 s (24 k-points, 2 steps) to 52 s (18 k-points, 14 steps) on 16 vCPUs, summing to 2.1 min.", "r²SCAN+rVV10 single point with band energies, 2 runs (54 atoms, 24 k-points): 17 s (bands at 45 k-points) and 36 s (bands at 79 k-points) on 16 vCPUs (Intel Xeon).", "Together these used 55 vCPU-minutes."]}}